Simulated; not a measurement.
{"material": "amorphous SiO₂/largely crystalline HfO₂ with an oxide layer of 75% Li and 25% Eu", "family": "dipole layers between amorphous silica and largely crystalline hafnia", "design": {"dopant": "Li", "codopant": "Eu", "share": 25}, "added_cations_1e14_per_cm2": {"Eu": 1.81, "Li": 5.44}, "method": "Learned potentials made this structure. NEP89 quenched the two films, and PET-MAD relaxed them, and then, with every mass set to 25 u, melted the middle of the stack at 5000 K, held it at 3200 K for 4.5 ps, cooled it to 1400 K in 9 ps and then to 100 K, and relaxed it. r²SCAN in VASP at 420 eV (PAW, Γ point, dipole correction) then relaxed it for up to 12 steps, towards 0.12 eV/Å. Atoms tagged 0 stayed where the potentials put them, and those tagged 2 moved as one body. A threshold shift is the vacuum step of a blank, which is the same stack with a layer of HfO₂, less this stack's. The learned potential is poor for open 4f shells, so it melted Y in place of Eu, and only the DFT relaxation tells the two apart. There Eu is trivalent, with its 4f electrons held in the core, so their levels are left out of the gap. Our DFT code has no PAW file of Eu, Gd or Yb with 4f in the core, so VASP calculated these cells. The undoped ones are our DFT code's.", "check_against_measurements": "This method missed its check: for six elements, differences between mean shifts were 0.32 V off, where 0.25 was allowed and predicting no change gives 0.44. That supports a large change's direction, and not its size. The other quantities are unchecked. No measured shift was compared for Eu. No measured shift was compared for Li.", "limits": "There is no silicon channel, gate metal or fixed charge, and the layer was put at the interface by hand. The potentials have no explicit long-range electrostatics. PET-MAD's energies favour large dipoles more than r²SCAN's do, so it probably exaggerates differences between layers. The slab's free faces can set its gap. The melt's height is fixed by an assumed volume for each oxide, which the added thickness mostly repeats.", "note": "This is one small glass. Its step scatters from glass to glass by 0.6 to 1.2 V, depending on the layer, so only the mean of many is a prediction. A state's shares are of its weight inside VASP's PAW spheres, and another division would give other shares.", "zero_of_the_shifts": "The blank only adds HfO₂ to HfO₂, which should shift nothing, yet its vacuum step lies 0.26 ± 0.05 V from that of the stack with no layer, for an unknown cause. So the zero of these shifts is unsure by about that much, and those from the blank were mostly more negative than the measured ones.", "threshold_shift_of_all_cells_V": {"mean": -0.708, "standard_error": 0.075, "cells": 128, "mean_from_the_stack_with_no_layer": -0.443}, "r2SCAN": {"vacuum_step_hafnia_less_silica_eV": -0.758, "slab_gap_eV": 4.33, "highest_filled_state_shares": {"O": 0.95, "Si": 0.0, "Hf": 0.05, "Li": 0.0, "Eu": 0.0}, "lowest_empty_state_shares": {"O": 0.16, "Si": 0.0, "Hf": 0.84, "Li": 0.0, "Eu": 0.0}, "threshold_shift_V": -0.158, "largest_force_left_eV_per_angstrom": 0.075, "dopants": {"Eu": {"effective_coordination_number": 4.61, "oxygen_bond_angstrom": 2.265, "share_of_its_oxygens_on_Si": 0.78, "share_of_its_oxygens_on_Hf": 0.33}, "Li": {"effective_coordination_number": 3.49, "oxygen_bond_angstrom": 2.04, "share_of_its_oxygens_on_Si": 0.71, "share_of_its_oxygens_on_Hf": 0.52}}, "Si_O_Si_bridges": 34, "oxygens_on_one_Si": 27, "O_O_bonds": 0}, "structure_from_the_learned_potentials": {"cell_angstrom": [10.5, 10.5, 28.0], "elements": "O O O O O O O O O O Si O O Si O Si O Si Si Si O O Si O Si Si O O O O O O O O O Si Si Si Si O O O O Si Si Si Si O O O O O O Si O Si Si Si O Si Si O O O Si O O O O O O O O O Hf O O Hf O O O O Hf Hf O Hf Hf O O O O O O O Hf Hf Hf O O O Hf O O O O Hf O O O O O Hf Hf O O O O Hf O O O Hf Hf O O Hf Hf O O O Hf O Hf O O Hf Hf O Hf O Hf O O O Li Li Li O Li O O Li O Eu O Eu Li O", "tags": "11111101011001100110110011000111111010000000110010101101010001010100000021221212222211112112111112211221111222121222221121212211222221111121221111111111111111", "positions_angstrom": [[1.528, 5.148, 12.835], [8.219, 7.285, 10.435], [9.532, 10.365, 11.081], [1.425, 0.412, 10.091], [9.908, 5.232, 11.072], [8.081, 1.104, 17.795], [4.453, 9.65, 6.922], [9.894, 8.182, 18.391], [8.537, 1.467, 6.474], [5.687, 7.815, 10.863], [0.08, 5.587, 12.474], [7.376, 3.233, 5.161], [0.946, 4.693, 7.162], [9.275, 3.971, 14.956], [5.722, 0.15, 10.75], [6.876, 3.673, 9.084], [5.668, 2.308, 6.686], [7.127, 7.745, 11.595], [1.643, 2.037, 10.47], [7.638, 4.477, 6.202], [7.51, 4.714, 10.131], [6.971, 2.128, 9.578], [7.037, 1.801, 5.946], [3.736, 7.984, 8.981], [0.304, 9.931, 15.422], [10.394, 10.305, 9.735], [4.227, 7.091, 6.574], [0.634, 2.072, 6.754], [2.06, 8.692, 7.056], [3.284, 8.617, 15.611], [5.678, 8.525, 14.584], [4.027, 5.804, 10.63], [8.352, 7.37, 14.882], [0.612, 2.4, 11.658], [6.148, 5.346, 19.231], [10.15, 5.696, 7.186], [3.748, 3.381, 15.655], [1.544, 3.213, 7.492], [5.978, 0.838, 9.333], [6.539, 0.26, 5.569], [0.088, 8.867, 8.888], [5.784, 6.479, 8.551], [7.687, 3.846, 7.7], [4.573, 2.698, 7.811], [4.16, 8.073, 14.276], [4.763, 6.936, 9.792], [0.469, 8.68, 7.306], [9.09, 5.178, 6.061], [9.286, 5.075, 13.585], [5.279, 3.87, 8.726], [7.504, 8.985, 12.578], [10.352, 9.984, 6.53], [3.143, 2.126, 11.086], [8.634, 6.639, 13.512], [9.738, 0.863, 8.661], [6.228, 6.432, 18.023], [5.798, 6.813, 6.944], [8.752, 5.792, 10.074], [4.536, 1.378, 8.767], [9.944, 0.983, 7.06], [3.575, 8.362, 7.392], [3.782, 6.507, 14.53], [6.461, 5.6, 6.115], [9.381, 10.381, 14.706], [6.073, 9.755, 6.785], [2.684, 2.17, 15.502], [9.519, 5.755, 8.679], [6.605, 8.215, 6.633], [3.15, 3.108, 7.151], [6.627, 10.364, 8.201], [1.504, 2.949, 9.079], [10.481, 7.232, 6.789], [4.65, 1.3, 21.022], [1.436, 10.281, 14.25], [1.148, 8.021, 22.412], [1.145, 9.275, 20.829], [7.501, 1.575, 12.849], [6.396, 5.436, 21.311], [1.208, 6.414, 17.196], [1.15, 6.549, 21.024], [6.396, 4.061, 22.782], [8.144, 9.277, 20.829], [9.897, 5.438, 21.312], [4.649, 2.769, 22.413], [10.056, 0.201, 19.24], [3.197, 0.27, 15.349], [7.451, 9.401, 14.856], [7.723, 3.489, 15.022], [8.147, 6.552, 21.022], [2.807, 4.568, 16.344], [0.084, 2.802, 18.215], [1.15, 4.023, 20.832], [4.899, 2.96, 16.775], [4.394, 0.719, 13.838], [4.396, 9.335, 18.698], [1.083, 7.383, 19.032], [3.17, 6.641, 16.545], [2.899, 1.622, 22.839], [2.897, 4.062, 22.79], [2.683, 2.845, 18.565], [6.137, 1.329, 17.551], [9.892, 1.623, 22.839], [2.899, 6.873, 22.839], [4.651, 3.528, 14.312], [7.31, 6.455, 12.623], [4.535, 3.979, 18.668], [6.049, 2.692, 18.957], [6.397, 9.313, 22.787], [8.148, 1.304, 21.013], [4.647, 6.551, 21.02], [6.287, 10.395, 19.092], [9.895, 0.187, 21.312], [1.207, 1.209, 18.499], [6.396, 6.87, 22.838], [9.897, 6.872, 22.838], [4.653, 9.276, 20.827], [4.644, 4.024, 20.831], [2.897, 0.187, 21.312], [5.816, 7.94, 18.375], [4.453, 0.11, 17.07], [1.146, 1.299, 21.029], [8.349, 9.802, 18.566], [4.649, 8.021, 22.411], [10.418, 5.639, 19.155], [2.898, 9.314, 22.78], [8.147, 2.771, 22.408], [6.338, 2.279, 14.248], [6.635, 0.745, 15.479], [8.147, 4.029, 20.826], [6.402, 1.62, 22.836], [8.146, 8.021, 22.413], [9.896, 4.064, 22.783], [6.4, 0.184, 21.311], [1.014, 0.194, 16.717], [2.826, 5.392, 19.173], [1.253, 4.37, 18.177], [9.431, 7.008, 16.7], [10.084, 7.142, 12.837], [1.147, 2.772, 22.416], [2.944, 7.966, 18.256], [2.898, 5.434, 21.316], [9.892, 9.314, 22.784], [9.772, 5.0, 16.098], [0.235, 8.332, 15.621], [7.464, 0.094, 11.568], [1.362, 8.311, 13.729], [1.409, 3.269, 13.305], [2.824, 0.091, 19.242], [3.342, 5.825, 12.576], [10.257, 2.858, 14.362], [8.06, 9.015, 16.733], [3.886, 3.979, 10.412], [4.905, 5.794, 17.223], [9.695, 1.248, 12.889], [3.462, 8.638, 12.928], [3.863, 0.089, 11.834], [8.118, 2.765, 19.267], [7.681, 6.356, 17.373]]}, "structure_after_r2SCAN": {"cell_angstrom": [10.5, 10.5, 28.0], "elements": "O O O O O O O O O O Si O O Si O Si O Si Si Si O O Si O Si Si O O O O O O O O O Si Si Si Si O O O O Si Si Si Si O O O O O O Si O Si Si Si O Si Si O O O Si O O O O O O O O O Hf O O Hf O O O O Hf Hf O Hf Hf O O O O O O O Hf Hf Hf O O O Hf O O O O Hf O O O O O Hf Hf O O O O Hf O O O Hf Hf O O Hf Hf O O O Hf O Hf O O Hf Hf O Hf O Hf O O O Li Li Li O Li O O Li O Eu O Eu Li O", "tags": "11111101011001100110110011000111111010000000110010101101010001010100000021221212222211112112111112211221111222121222221121212211222221111121221111111111111111", "positions_angstrom": [[1.505, 4.971, 12.827], [8.237, 7.266, 10.388], [9.467, 10.286, 11.023], [1.405, 0.41, 10.115], [9.897, 5.129, 11.035], [7.936, 1.048, 17.514], [4.453, 9.65, 6.922], [9.79, 8.126, 18.155], [8.537, 1.467, 6.474], [5.672, 7.785, 10.837], [0.07, 5.416, 12.452], [7.376, 3.233, 5.161], [0.946, 4.693, 7.162], [9.161, 3.845, 14.91], [5.725, 0.093, 10.709], [6.876, 3.673, 9.084], [5.668, 2.308, 6.686], [7.123, 7.692, 11.529], [1.616, 2.063, 10.469], [7.638, 4.477, 6.202], [7.496, 4.707, 10.133], [6.965, 2.127, 9.57], [7.037, 1.801, 5.946], [3.736, 7.984, 8.981], [0.193, 9.841, 15.208], [10.38, 10.29, 9.722], [4.227, 7.091, 6.574], [0.634, 2.072, 6.754], [2.06, 8.692, 7.056], [3.145, 8.57, 15.348], [5.558, 8.444, 14.331], [4.004, 5.766, 10.595], [8.272, 7.27, 14.754], [0.569, 2.415, 11.63], [5.976, 5.263, 18.904], [10.15, 5.696, 7.186], [3.615, 3.35, 15.282], [1.544, 3.213, 7.492], [5.978, 0.838, 9.333], [6.539, 0.26, 5.569], [0.088, 8.867, 8.888], [5.784, 6.479, 8.551], [7.687, 3.846, 7.7], [4.573, 2.698, 7.811], [4.032, 8.011, 14.035], [4.743, 6.909, 9.781], [0.469, 8.68, 7.306], [9.09, 5.178, 6.061], [9.231, 4.947, 13.531], [5.279, 3.87, 8.726], [7.512, 8.925, 12.51], [10.352, 9.984, 6.53], [3.124, 2.158, 11.038], [8.611, 6.522, 13.418], [9.738, 0.863, 8.661], [6.075, 6.328, 17.682], [5.798, 6.813, 6.944], [8.757, 5.759, 10.068], [4.536, 1.378, 8.767], [9.944, 0.983, 7.06], [3.575, 8.362, 7.392], [3.685, 6.442, 14.309], [6.461, 5.6, 6.115], [9.237, 10.291, 14.588], [6.073, 9.755, 6.785], [2.526, 2.171, 15.017], [9.519, 5.755, 8.679], [6.605, 8.215, 6.633], [3.15, 3.108, 7.151], [6.627, 10.364, 8.201], [1.504, 2.949, 9.079], [10.481, 7.232, 6.789], [4.51, 1.196, 20.664], [1.272, 10.214, 13.99], [1.008, 7.917, 22.054], [1.005, 9.171, 20.47], [7.393, 1.593, 12.668], [6.256, 5.332, 20.953], [1.088, 6.367, 16.9], [1.01, 6.445, 20.666], [6.256, 3.958, 22.424], [8.004, 9.173, 20.471], [9.757, 5.334, 20.953], [4.509, 2.665, 22.055], [9.934, 0.137, 18.908], [3.028, 0.237, 15.114], [7.323, 9.308, 14.678], [7.601, 3.387, 14.932], [8.007, 6.448, 20.663], [2.673, 4.508, 16.019], [-0.076, 2.728, 17.911], [1.011, 3.919, 20.474], [4.738, 2.842, 16.391], [4.278, 0.619, 13.647], [4.261, 9.266, 18.362], [0.991, 7.323, 18.742], [3.042, 6.575, 16.283], [2.759, 1.518, 22.481], [2.757, 3.958, 22.432], [2.522, 2.78, 18.188], [6.002, 1.245, 17.236], [9.753, 1.519, 22.481], [2.759, 6.769, 22.481], [4.562, 3.53, 13.965], [7.295, 6.369, 12.509], [4.377, 3.895, 18.303], [5.885, 2.632, 18.593], [6.257, 9.209, 22.429], [8.008, 1.201, 20.655], [4.508, 6.447, 20.662], [6.138, 10.3, 18.758], [9.755, 0.083, 20.954], [1.077, 1.169, 18.232], [6.256, 6.766, 22.48], [9.757, 6.769, 22.479], [4.514, 9.172, 20.468], [4.505, 3.92, 20.472], [2.757, 0.083, 20.953], [5.593, 7.833, 17.972], [4.294, 0.068, 16.768], [1.006, 1.196, 20.67], [8.219, 9.753, 18.286], [4.509, 7.917, 22.053], [10.268, 5.584, 18.804], [2.758, 9.21, 22.422], [8.007, 2.667, 22.05], [6.213, 2.233, 14.041], [6.522, 0.66, 15.216], [8.008, 3.925, 20.468], [6.262, 1.516, 22.478], [8.007, 7.917, 22.054], [9.756, 3.96, 22.425], [6.26, 0.08, 20.953], [0.976, 0.153, 16.44], [2.666, 5.318, 18.814], [1.062, 4.31, 17.806], [9.34, 6.91, 16.545], [10.087, 6.993, 12.784], [1.007, 2.668, 22.058], [2.812, 7.902, 17.964], [2.758, 5.33, 20.958], [9.752, 9.21, 22.426], [9.704, 4.861, 16.046], [0.125, 8.256, 15.438], [7.45, 0.028, 11.481], [1.255, 8.245, 13.434], [1.399, 3.102, 13.455], [2.688, 0.01, 18.91], [3.322, 5.632, 12.534], [10.176, 2.747, 14.374], [7.89, 8.913, 16.536], [3.895, 3.923, 10.445], [4.782, 5.649, 16.871], [9.619, 1.201, 12.812], [3.287, 8.527, 12.694], [3.725, -0.017, 11.602], [8.03, 2.692, 18.852], [7.563, 6.265, 17.123]]}, "run_times": ["melt and quench of 2 cells with the learned potential PET-MAD, 64 runs (158 atoms): 2,385 to 8,023 s each on 4 vCPUs (AMD EPYC, Intel Xeon).", "r²SCAN relaxation in VASP, 128 runs (158 atoms): 841 to 3,343 s each on 16 vCPUs (AMD EPYC, Intel Xeon).", "HSE06 single point in VASP, 4 runs (158 atoms): 1,158 to 1,667 s each on 16 vCPUs (AMD EPYC, Intel Xeon)."]}